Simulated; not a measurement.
{"formula": "PtSO4", "space_group": "P4_2/m", "property": "relaxed structure and formation energy", "method": {"name": "r²SCAN", "program": "dft", "known_error": "On oxides and halides in our tests, it missed measured formation enthalpies by 0.07 eV per atom and volumes by 1% on average. Its competing phases and elements may have used any of our builds. Put on one zero, their energies agreed within 0.13 meV per atom in nine of ten, but about one magnetic run in fifty ended in another state."}, "notes": ["A learned potential took the relaxation's first steps, and DFT finished it. No distortion of lower symmetry was looked for, except any that an order of spins or orbitals brings, so the crystal may be unstable against one.", "The values with spin–orbit coupling rest on a further run, with no atom moved. All the others leave it out.", "The hull is built from a list of measured and predicted phases of these elements, in the same method. Most of those were relaxed by a learned potential and then loosely by DFT, which in a few left the potential's cell as it was.", "In our tests the cohesive energies of 22 transition metals missed by 0.4 eV per atom on average, and a compound carries its elements' errors in proportion.", "The formation energy is relative to fcc Pt, orthorhombic S₈ and O₂ molecules.", "In our tests on compounds of Rh, Ir, Pd, Pt or Au with oxygen or a halogen, the gap in r²SCAN was typically 30 to 50% narrower than HSE06's, which may itself be too wide.", "With spin–orbit coupling a gap in r²SCAN is usually too narrow, so it needn't be nearer the real one than the gap without."], "values": {"formation_energy_eV_per_atom": -0.985, "energy_above_hull_meV_per_atom": 0, "cohesive_energy_eV_per_atom": 4.32, "band_gap_eV": 2.64, "gap_is_direct": false, "least_direct_gap_eV": 2.89, "density_g_per_cm3": 5.87, "volume_Å3_per_atom": 13.74, "magnetic_order": "none", "formation_energy_with_spin_orbit_eV_per_atom": -0.981, "band_gap_with_spin_orbit_eV": 2.48, "least_direct_gap_with_spin_orbit_eV": 2.71, "dimensions_of_bonding": 3, "is_polar": false, "nearest_neighbours_Å": {"S–O": 1.49, "Pt–O": 2.02}, "neighbours": {"Pt": "4 O at 2.02 Å [PtO₄ square, angles 87 to 93°]", "S": "4 O at 1.49 Å", "O": "1 S at 1.49 Å and 1 Pt at 2.02 Å (S–O–Pt 123°)"}, "lowest_mixture_of_other_formulas": [{"formula": "Pt(SO4)2", "space_group": "C2/m", "share_of_atoms": 0.917, "formation_energy_eV_per_atom": -1.04, "structure_is_from": "OQMD"}, {"formula": "Pt", "share_of_atoms": 0.083}], "energy_above_that_mixture_meV_per_atom": -32}, "structure": {"cell": {"a": 4.321, "c": 8.829}, "sites": [["Pt", "2c", 0, 0.5, 0], ["S", "2e", 0, 0, 0.25], ["O", "8k", 0.1874, 0.2173, 0.1571]], "relaxed_in": "r²SCAN", "before_relaxation": {"source": "a calculated one from the Open Quantum Materials Database", "space_group": "P4_2/m", "cell": {"a": 4.224, "c": 8.871}, "sites": [["Pt", "2c", 0, 0.5, 0], ["S", "2e", 0, 0, 0.25], ["O", "8k", 0.2013, 0.2169, 0.1573]]}}, "notes_on_the_results": {"notes": ["Through its 4 O, Pt shares corners with 4 S. Through its 4 O, S shares corners with 4 Pt.", "An estimate puts this formula's other structure higher. It rests on a stored DFT result in the DFT code's r²SCAN+rVV10, shifted by a fit to the scale of the DFT code's r²SCAN. Only the shift depends on a structure that a learned potential relaxed. The nearest is in space group C2/c, and is estimated to lie about 25 meV per atom higher.", "The relaxed crystal is itself among the listed phases, one from OQMD.", "No moments survive from a start with parallel spins.", "The band gap is indirect, from M to Z. The least direct gap lies at a point near k = (0.47, 0.1, 0). Here k is in the reciprocal axes of the conventional cell."]}, "run_times": {"relaxation_and_ground_state": ["The learned potential PET-MAD, first guess at the structure, which DFT may not use (12 atoms): 10 s on 4 vCPUs (AMD EPYC).", "r²SCAN single point, 3 runs (12 atoms): from 3 s (75 k-points) to 6 s (216 k-points) on 4 vCPUs (AMD EPYC), summing to 14 s.", "r²SCAN relaxation (12 atoms, 64 k-points, 6 steps): 7 s on 4 vCPUs (AMD EPYC).", "r²SCAN single point with band energies, 3 runs (12 atoms, 64 k-points): from 5 s (bands at 16 k-points) to 10 s (bands at 41 k-points) on 4 vCPUs (AMD EPYC), summing to 21 s.", "r²SCAN+SOC single point with band energies, 2 runs (12 atoms, 75 k-points): 7 s (bands at 13 k-points) and 7 s (with a search for the band edges over many further k-points) on 16 vCPUs (AMD EPYC).", "Together these used 7.2 vCPU-minutes."]}}